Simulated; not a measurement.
{"formula": "Ba8As4Br3Cl", "space_group": "R-3m", "property": "relaxed structure and formation energy", "method": {"name": "r²SCAN+rVV10", "program": "dft"}, "notes": ["A learned potential took the relaxation's first steps, and DFT finished it. No distortion of lower symmetry was looked for, except any that an order of spins or orbitals brings, so the crystal may be unstable against one.", "The hull is built from a list of measured and predicted phases of these elements, in the same method. Most of those were relaxed by a learned potential and then loosely by DFT, which in a few left the potential's cell as it was.", "A label such as Ba1 counts that element's sites, in the structure's order.", "The formation energy is relative to bcc Ba, grey As, solid Br₂ and Cl₂ molecules.", "Our list of phases has no other structure of this formula, so none was compared.", "The gap in r²SCAN+rVV10 is typically 20 to 30% too narrow, by our tests."], "caution": "Some of these results are doubtful; see the notes after them.", "structure": {"cell": {"a": 9.505, "c": 23.044}, "sites": [["Ba", "6c", 0, 0, 0.2595], ["Ba", "18h", 0.1655, 0.8345, 0.5922], ["As", "3a", 0, 0, 0], ["As", "9e", 0.5, 0, 0], ["Br", "9d", 0.5, 0, 0.5], ["Cl", "3b", 0, 0, 0.5]], "relaxed_in": "r²SCAN+rVV10", "before_relaxation": {"source": "a calculated one from the Alexandria database", "space_group": "R-3m", "cell": {"a": 9.579, "c": 23.811}, "sites": [["Ba", "6c", 0, 0, 0.2607], ["Ba", "18h", 0.1655, 0.8345, 0.5934], ["As", "3a", 0, 0, 0], ["As", "9e", 0.5, 0, 0], ["Br", "9d", 0.5, 0, 0.5], ["Cl", "3b", 0, 0, 0.5]]}}, "values": {"formation_energy_eV_per_atom": -1.925, "energy_above_hull_meV_per_atom": 2, "cohesive_energy_eV_per_atom": 4.16, "band_gap_eV": 1.31, "density_g_per_cm3": 4.62, "volume_Å3_per_atom": 37.56, "magnetic_order": "none", "dimensions_of_bonding": 3, "is_polar": false, "nearest_neighbours_Å": {"Ba–As": 3.23, "Ba–Cl": 3.46, "Ba–Br": 3.48}, "neighbours": {"Ba1": "3 As at 3.23 Å and 3 Br at 3.48 Å [BaAs₃Br₃ octahedron, angles 86 to 95°]", "Ba2": "3 As (2 at 3.23 and 1 at 3.25 Å), 1 Cl at 3.46 Å and 2 Br at 3.48 Å [BaAs₃ClBr₂ octahedron, angles 86 to 95°]", "As1": "6 Ba at 3.25 Å", "As2": "6 Ba at 3.23 Å", "Br": "6 Ba at 3.48 Å", "Cl": "6 Ba at 3.46 Å"}, "lowest_mixture_of_other_formulas": [{"formula": "Ba6As3Br2Cl", "space_group": "P-3m1", "share_of_atoms": 0.75, "formation_energy_eV_per_atom": -1.939, "structure_is_by_analogy": true}, {"formula": "Ba2AsBr", "space_group": "R-3m", "share_of_atoms": 0.25, "formation_energy_eV_per_atom": -1.892, "structure_is_from": "OQMD"}], "energy_above_that_mixture_meV_per_atom": 2}, "notes_on_the_results": {"notes": ["Through its 3 As and 3 Br, Ba1 shares edges with 12 Ba, and corners with 6 Ba (Ba–As/Br–Ba 180°). Through its 3 As, 2 Br and 1 Cl, Ba2 shares edges with 12 Ba, and corners with 6 Ba (Ba–As/Cl/Br–Ba 180°).", "No moments survive from a start with parallel spins.", "Whether the band gap is direct is left open, since the calculated cell is nearly 4 copies of a smaller one, whose bands it folds together."], "on_the_method": {"known_error": "On compounds with a large volume per atom in our tests, it missed measured formation enthalpies by 0.06 eV per atom and volumes by 1.7% on average. Its competing phases and elements may have used any of our builds. Put on one zero, their energies agreed within 0.13 meV per atom in nine of ten, but about one magnetic run in fifty ended in another state."}}, "run_times": {"relaxation_and_ground_state": ["The learned potential PET-MAD, first guess at the structure, which DFT may not use (16 atoms): 11 s on 4 vCPUs (AMD EPYC).", "r²SCAN+rVV10 single point (16 atoms, 16 k-points, spin-polarised): 15 s on 4 vCPUs (AMD EPYC).", "r²SCAN+rVV10 relaxation, 2 runs (16 atoms): 9 s (16 k-points, 5 steps) and 10 s (4×4×4 k-mesh, 2 steps) on 16 vCPUs (AMD EPYC).", "r²SCAN+rVV10 single point with band energies (16 atoms, 16 k-points, bands at 27 k-points): 10 s on 16 vCPUs (AMD EPYC).", "r²SCAN+rVV10 single point with band energies, 3 runs (16 atoms, 16 k-points): from 24 s (bands at 6 k-points) to 35 s (bands at 4 k-points) on 4 vCPUs (Intel Xeon), summing to 84 s.", "Together these used 15 vCPU-minutes."]}}